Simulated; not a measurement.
{"formula": "RbTlCaBr4", "space_group": "I4mm", "property": "Bader charges", "method": {"name": "r²SCAN+rVV10, with Bader's analysis of the density", "program": "our DFT code", "known_error": "In our tests on over 100 crystals, our DFT code's and VASP's mean charges of an element differed by 0.01 e in the median, and by about 0.3 e at most, in perchlorates, where our DFT code's match a calculation with all the electrons."}, "notes": ["A Bader charge is not an oxidation state: in a salt it's usually smaller, and in an alloy it also counts how the atoms share the space.", "Our own script averages the atoms' charges, and gives any maximum of the density on a bond between two like atoms of a non-metal or metalloid to those atoms.", "The values leave out spin–orbit coupling.", "The remaining notes are on the crystal's structure and ground state.", "Without spin–orbit coupling, the gap in r²SCAN+rVV10 of a halide of Tl or Pb is typically about 10% too narrow.", "With spin–orbit coupling a gap in r²SCAN+rVV10 is usually too narrow, so it needn't be nearer the real one than the gap without."], "values": {"mean_charges_e": {"Rb": 0.87, "Tl": 0.75, "Ca": 1.53, "Br": -0.79}, "mean_basin_volumes_Å3": {"Rb": 30.6, "Tl": 36.7, "Ca": 12.8, "Br": 42.4}}, "structure": {"cell": {"a": 5.556, "c": 16.797}, "sites": [["Rb", "2a", 0, 0, 0], ["Tl", "2a", 0, 0, 0.2792], ["Ca", "2a", 0, 0, 0.6376], ["Br", "2a", 0, 0, 0.4655], ["Br", "2a", 0, 0, 0.8055], ["Br", "4b", 0, 0.5, 0.1371]], "relaxed_in": "r²SCAN+rVV10", "starting_structure": "a calculated one from the Alexandria database"}, "ground_state": {"method": "r²SCAN+rVV10", "program": "our DFT code", "energy_above_hull_meV_per_atom": 69, "magnetic_order": "none"}, "notes_on_the_results": {"notes": ["The basins leave out 4% of the cell, where the density is under 0.001 electrons per bohr³."]}, "run_times": {"this_property": ["Our DFT code, r²SCAN+rVV10 single point with Bader charges (7 atoms, 147 k-points): 13 s on 4 vCPUs (AMD EPYC)."]}}